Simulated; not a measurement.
{"formula": "Cu3As0.25Sb0.75Se4", "space_group": "I-42m", "property": "random alloy", "of": {"alloy": "Cu3As1-xSbxSe4", "x": 0.75}, "method": {"name": "r²SCAN on a special quasirandom cell of 128 atoms, at 0 K and without the entropy of mixing", "program": "The DFT code, and icet 4.0 for the arrangement", "known_error": "We have no test on such alloys, and in our tests on eight alloys of two metals, the mixing energy missed the measured or fitted one by 17 meV per atom on average, and by 48 in Cu–Au."}, "notes": ["In our tests two codes' mixing energies differed by up to 1.3 meV per atom, which here would be 0.06 eV in the interaction parameter.", "Neither end member was found to have moments, and the cell was calculated without spin.", "The cell holds only 4 As atoms, so it is a rough stand-in for a random alloy.", "The distances are means over each shared site's 4 nearest atoms."], "values": {"mixing_energy_meV_per_atom": 1.1, "interaction_parameter_eV_per_shared_site": 0.047, "formation_energy_eV_per_atom": -0.222, "density_g_per_cm3": 5.73, "volume_Å3_per_atom": 22.32, "volume_above_vegards_law_percent": 0.0, "mean_nearest_neighbour_distances_Å": {"As–Se": 2.48, "Sb–Se": 2.6}}, "structure": {"cell": {"a": 5.639, "c": 11.232}, "sites": [["Cu", "2a", 0, 0, 0], ["Cu", "4d", 0, 0.5, 0.25], [{"As": 0.25, "Sb": 0.75}, "2b", 0, 0, 0.5], ["Se", "8i", 0.2369, 0.2369, 0.1325]], "relaxed_in": "r²SCAN", "starting_structure": "one between the relaxed Cu3AsSe4 and Cu3SbSe4, both begun in the structure of Cu3AsSe4, which is a calculated one from the Materials Project"}, "ground_state": {"method": "r²SCAN", "program": "dft", "energy_above_hull_meV_per_atom": 1}, "notes_on_the_results": {"notes": ["The mixing energy takes the end members on the cell's own k-points, and would be 1.2 meV per atom with them on their usual meshes. In our tests on small cells of metals, the k-points left errors of up to 4 meV per atom in the mixing energy.", "The structure is the supercell's average, in Cu3AsSe4's symmetry, and the atoms lie up to 0.11 Å from its sites. A learned potential took the relaxation's first steps, and DFT finished it.", "The formation energy is relative to fcc Cu, rhombohedral Sb, black As (not its usual form) and trigonal Se."]}, "run_times": {"this_property": ["r²SCAN single point, 5 runs (8 atoms): from 17 s to 47 s (both of those: 200 k-points, spin-polarised, light settings) on 4 vCPUs, summing to 2.1 min.", "r²SCAN relaxation (8 atoms, 245 k-points, 3 steps): 28 s on 4 vCPUs (Intel Xeon Platinum 8488C).", "r²SCAN single point with band energies, 4 runs (8 atoms, 245 k-points): from 11 s (bands at 12 k-points) to 47 s (bands at 392 k-points) on 4 vCPUs, summing to 99 s.", "The learned potential PET-MAD, first guess at the structure, which DFT may not use (8 atoms): 13 s on 4 vCPUs (AMD EPYC).", "r²SCAN single point, 5 runs (8 atoms): from 9 s (200 k-points, light settings) to 22 s (600 k-points) on 4 vCPUs (AMD EPYC), summing to 75 s.", "r²SCAN single point, 3 runs: from 51 s (8 atoms, 960 k-points) to 15 min (128 atoms, 60 k-points) on 16 vCPUs (AMD EPYC), summing to 17 min.", "r²SCAN relaxation (8 atoms, 200 k-points, 3 steps): 15 s on 4 vCPUs (AMD EPYC).", "r²SCAN relaxation (128 atoms, 3×3×3 k-mesh, 4 steps): 11 min on 16 vCPUs (AMD EPYC).", "r²SCAN single point with band energies, 3 runs (8 atoms, 245 k-points): from 11 s (bands at 8 k-points) to 27 s (bands at 114 k-points) on 4 vCPUs (AMD EPYC), summing to 50 s.", "r²SCAN single point with band energies (8 atoms, 245 k-points, bands at 392 k-points): 23 s on 16 vCPUs (AMD EPYC).", "The learned potential PET-MAD, relaxations of the shaken end members, with the choice of their supercell, 2 runs: 78 s (96 atoms) and 79 s (128 atoms) on 4 vCPUs (AMD EPYC).", "HSE06 single point with band energies, 2 runs (8 atoms, bands at 2 k-points): 28 s (75 k-points) and 40 s (5×5×5 k-mesh) on 16 vCPUs (AMD EPYC).", "icet and the learned potential PET-MAD, search for a special quasirandom structure, and its relaxation to start DFT from (128 atoms): 56 s on 4 vCPUs (AMD EPYC).", "Together these used 8.5 vCPU-hours.", "Its runs, timed or not, include those on its pure end members."]}}